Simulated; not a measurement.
{"title": "Diffusion of B through ScAl, as an interstitial", "series": ["B in intermetallic compounds, between the sites", "Light impurities in ScAl, between the sites"], "method": "Plane-wave PAW DFT in VASP 6.6.1, in a neutral periodic cell of the ideal crystal, of fixed size, with no spin–orbit coupling. The supercells have no spin, though PBEsol tested the guest's main structures for a moment. The learned potentials PET-OMat-S 1.0 and PET-MAD-S 1.6 proposed structures and shaped the optimiser's steps, and give none of the values. r²SCAN relaxed them with quicker settings: a coarse 2×2×2 k-mesh, a smearing of 0.2 eV, a cutoff of 400 eV, and softer PAW datasets, some with fewer semicore shells. Those also gave the guest's force constants, by central differences with the host held still. Its final energies are single points at 500 eV, with the recommended or harder datasets, on a 4×4×4 mesh in the coarse mesh's density (Harris's energy), extrapolated from a smearing of 0.1 eV to none. For those each structure was given any symmetry that it had within 0.1 Å, and stretched to those datasets' lattice, which was relaxed at 800 eV. r²SCAN+rVV10, PBEsol and RPBE gave single points at those structures on the coarse mesh, stretched to each one's own lattice (for r²SCAN+rVV10 only to first order, by the pressure), and take r²SCAN's correction for the mesh and its force constants. Each relaxed its own gases and elements.", "search": "Between them the potentials found 7 forms and tried 40 paths. r²SCAN's runs on those that could matter numbered 9 for single points, 3 for relaxations and 7 for searches for saddles. Each new saddle that converged was followed down to its ends. Twenty random cases were searched again, harder and from another seed but with the same potentials. They gave no path that was over 0.02 eV (1%) lower. The guest may push out a host atom that stays near, but the crystal has no other defect. In a real film, grain boundaries are often much faster than the lattice.", "definitions": "A migration barrier is the highest saddle of the lowest path found on which the guest can travel without end in those directions, over its lowest form. Directions are on the conventional cell's three axes. The diffusivity is a lone interstitial's, from harmonic transition-state theory for each hop found, summed over the crystal's network of them. It counts only the guest's own vibrations, and leaves out the host's, tunnelling, recrossing, expansion, melting and changes of phase. The theory fails where a barrier is under a few kT, and an error of 0.1 eV is 0.75 decades at 400 °C. The activation energy and D₀ are those of the tangent to ln D against 1/kT. The permeability is the interstitials' steady flux times a film's thickness, with 1 bar of each named gas on one side and no guest on the other. It assumes a dilute solution, surfaces in equilibrium with the gases, and that no compound of the guest forms, so under a reactive gas it's only a coefficient, to be scaled down to the guest's real activity. A relaxation volume is the defect's swelling of the crystal at a fixed shape: the rise in the cell's pressure times its volume, over the bulk modulus for an even scaling of the perfect crystal. A free crystal's can differ much where the crystal is anisotropic or its atoms shift under pressure, and a small one even in sign. The strain energy is roughly what the even swelling would release, and hasn't been taken off.", "known_errors": "The main method was set against measurements of B, C, N or O in compounds: 1 of its activation energies was off by 8% (0.17 eV too high). That had too few cases for a verdict. Any other quantity here is unchecked. In tests, a still finer mesh moved barriers by up to 0.04 eV (3%) in eight cases, harder datasets at 600 eV by up to 0.01 eV (1%) in six, and a self-consistent density by as much in five. The fine mesh's own correction can be 0.2 eV (about 10%), so the path that the coarse one chose may not be quite the lowest. The cell's size wasn't tested. Relaxation volumes come from the coarse mesh, and were up to 12% off for five interstitials, and probably about 20% for copper's vacancy, though one doubtful test gave 50%. A hop that seemed to lie well under the highest had only one single point, which can miss its top.", "doubts": ["Some of these results are doubtful; see the notes after them."], "host": {"name": "ScAl", "structure": "CsCl type", "space_group": "Pm-3m (221)", "r²SCAN lattice constants, Å": [3.372, 3.372, 3.372], "r²SCAN bulk modulus, under a uniform stretch with no relaxation, GPa": 83, "supercell": "108 sites, about 14 Å or more from their images", "formation energy, eV per atom": {"r²SCAN": -0.48, "r²SCAN+rVV10": -0.49, "PBEsol": -0.46, "RPBE": -0.43}, "r²SCAN mean Bader charges, e": {"Sc": 1.28, "Al": -1.28}}, "traps": "In r²SCAN, the Al vacancy binds this guest by 0.67 eV. Such traps lower the effective diffusivity, but not the steady permeation by interstitials.", "values": {"migration barrier in all three dimensions, eV": {"static": {"r²SCAN": 0.74, "r²SCAN+rVV10": 0.73, "PBEsol": 0.66, "RPBE": 0.71}, "with zero-point energies": {"r²SCAN": 0.69, "r²SCAN+rVV10": 0.68, "PBEsol": 0.61, "RPBE": 0.66}}, "agreement": "r²SCAN, r²SCAN+rVV10, PBEsol and RPBE put the lowest static barrier from 0.66 to 0.74 eV, a spread of 11% of r²SCAN's value.", "diffusivity": {"log₁₀ D, with D in m²/s": {"100 °C": {"r²SCAN": -16.1, "r²SCAN+rVV10": -16.0, "PBEsol": -15.1, "RPBE": -15.8}, "400 °C": {"r²SCAN": -11.8, "r²SCAN+rVV10": -11.7, "PBEsol": -11.2, "RPBE": -11.6}, "800 °C": {"r²SCAN": -9.8, "r²SCAN+rVV10": -9.7, "PBEsol": -9.4, "RPBE": -9.6}}, "activation energy at 400 °C, eV": {"r²SCAN": 0.72, "r²SCAN+rVV10": 0.71, "PBEsol": 0.65, "RPBE": 0.7}, "log₁₀ D₀ at 400 °C, with D₀ in m²/s": {"r²SCAN": -6.4, "r²SCAN+rVV10": -6.4, "PBEsol": -6.4, "RPBE": -6.4}}, "log₁₀ of the permeability, in atoms m⁻¹ s⁻¹": {"under B₂H₆ and H₂": {"100 °C": {"r²SCAN": 5.9, "r²SCAN+rVV10": 6.8, "PBEsol": 5.8, "RPBE": 7.0}, "400 °C": {"r²SCAN": 15.6, "r²SCAN+rVV10": 16.1, "PBEsol": 15.5, "RPBE": 16.2}, "800 °C": {"r²SCAN": 20.2, "r²SCAN+rVV10": 20.5, "PBEsol": 20.1, "RPBE": 20.6}}}}, "the lowest form, in r²SCAN": {"form": "The guest lies 1.69 Å from the nearest site, which is one of Al.", "guest's nearest atoms' distances, Å": {"Al": [2.0, 2.0], "Sc": [2.27, 2.27, 2.27, 2.27]}, "guest's Bader charge, e": -2.81, "guest's Bader volume, Å³": 19.0, "quanta of the guest's vibrations, meV": [64, 64, 101], "relaxation volume, Å³": 16.2, "strain energy of the fixed cell, eV": 0.03, "atoms around the guest (x y z from it, Å)": "Al 0.00 2.00 0.00; Al 0.00 -2.00 0.00; Sc -1.60 0.00 1.60; Sc 1.60 0.00 -1.60; Sc -1.60 0.00 -1.60; Sc 1.60 0.00 1.60; Al 0.00 -1.77 3.34; Al -3.34 -1.77 0.00"}, "the highest saddle for travel in all three dimensions, in r²SCAN": {"on a hop in which": "the guest moves 1.19 Å", "form": "The guest lies 1.26 Å from the nearest site, which is one of Al. Site with no atom of its own within 0.7 Å: Al (1.3 Å from the guest). An atom of Al (2.0 Å from the guest) lies off the sites, or shares one.", "guest's nearest atoms' distances, Å": {"Al": [2.05, 2.32, 2.47], "Sc": [2.36, 2.36]}, "guest's Bader charge, e": -2.67, "guest's Bader volume, Å³": 21.0, "quanta of the guest's vibrations across the path, meV": [51, 78], "relaxation volume, Å³": 13.9, "strain energy of the fixed cell, eV": 0.02, "atoms around the guest (x y z from it, Å)": "Al 0.00 1.54 -1.35; Al 0.00 -2.26 -0.52; Sc -1.97 -0.85 0.99; Sc 1.97 -0.85 0.99; Al 0.00 0.68 2.37; Sc 1.65 -0.56 -2.20; Sc -1.65 -0.56 -2.20; Sc 1.67 2.41 0.74; Sc -1.67 2.41 0.74; Al 0.00 -2.36 2.50"}, "path": {"about": "These hops can be repeated without end, with any steps between forms that differ by under 0.35 Å, which are taken to have no barrier and aren't listed. Energies here are r²SCAN's with the quicker settings, which can be 0.1 eV or more off, over form A, which is the lowest. A form with no energy wasn't fully relaxed in DFT, and its shape may be a learned potential's.", "forms": {"A": {"energy, eV": 0.0, "form": "The guest lies 1.69 Å from the nearest site, which is one of Al.", "guest's nearest atoms' distances, Å": {"Al": [2.0, 2.0], "Sc": [2.27, 2.27, 2.27, 2.27]}}, "B": {"energy, eV": 0.76, "form": "The guest lies 1.26 Å from the nearest site, which is one of Al. Site with no atom of its own within 0.7 Å: Al (1.3 Å from the guest). An atom of Al (2.1 Å from the guest) lies off the sites, or shares one.", "guest's nearest atoms' distances, Å": {"Al": [2.05, 2.39, 2.39], "Sc": [2.37, 2.37]}}}, "hops": [{"from": "A", "to": "B", "in which": "the guest moves 1.19 Å", "top, eV": 0.76}, {"from": "B", "to": "A", "in which": "the guest moves 1.19 Å", "top, eV": 0.76}]}, "notes_on_the_results": {"doubts": ["With the highest saddle the whole cell distorts (its far half by 0.11 Å), so its energy may depend much on the cell's size."]}, "run_times": ["a perfect crystal, relaxed in r²SCAN in VASP, 5 runs (1 to 12 atoms): 33 to 417 s each on 32 vCPUs (AMD EPYC, Intel Xeon).", "a perfect crystal, relaxed in PBEsol in VASP, 4 runs (1 to 12 atoms): 27 to 209 s each on 32 vCPUs (AMD EPYC, Intel Xeon).", "a perfect crystal, relaxed in RPBE in VASP, 4 runs (1 to 12 atoms): 27 to 324 s each on 32 vCPUs (AMD EPYC).", "a perfect crystal, relaxed in r²SCAN+rVV10 in VASP, 4 runs (1 to 12 atoms): 52 to 400 s each on 32 vCPUs (AMD EPYC, Intel Xeon).", "a reference gas, relaxed in r²SCAN in VASP, with its vibrations, 2 runs (2 to 8 atoms): 197 to 926 s each on 16 vCPUs (AMD EPYC).", "a reference gas, relaxed in PBEsol in VASP, with its vibrations, 2 runs (2 to 8 atoms): 195 to 347 s each on 16 vCPUs (AMD EPYC).", "a reference gas, relaxed in RPBE in VASP, with its vibrations, 2 runs (2 to 8 atoms): 90 to 338 s each on 16 vCPUs (AMD EPYC).", "a reference gas, relaxed in r²SCAN+rVV10 in VASP, with its vibrations, 2 runs (2 to 8 atoms): 550 to 2,376 s each on 16 vCPUs (AMD EPYC).", "single points in r²SCAN and r²SCAN+rVV10 in VASP, with Bader charges by critic2, and r²SCAN's levels on the fine mesh, 3 runs (108 to 109 atoms): 4,375 to 10,466 s each on 32 vCPUs (AMD EPYC).", "a PBEsol single point in VASP, on the coarse mesh, 3 runs (108 to 109 atoms): 927 to 1,370 s each on 16 vCPUs (AMD EPYC).", "a RPBE single point in VASP, on the coarse mesh, 3 runs (108 to 109 atoms): 857 to 1,137 s each on 16 vCPUs (AMD EPYC, Intel Xeon).", "a search for forms and paths with the learned potential PET-OMat-S 1.0, which only proposes structures (109 atoms): 456 s on 8 vCPUs (AMD EPYC).", "a search for forms and paths with the learned potential PET-MAD-S 1.6, which only proposes structures (109 atoms): 823 s on 8 vCPUs (AMD EPYC).", "the choice of the next runs, with any further paths from the learned potential PET-OMat-S 1.0, 9 runs: 2 to 90 s each on 4 vCPUs (AMD EPYC, Intel Xeon).", "a r²SCAN single point in VASP, to screen a proposed structure, 9 runs (109 atoms): 1,116 to 4,928 s each on 16 vCPUs (AMD EPYC).", "a r²SCAN relaxation in VASP, with the guest's force constants, 3 runs (109 atoms): 3,751 to 9,787 s each on 32 vCPUs (AMD EPYC).", "a r²SCAN search for a saddle in VASP, with the guest's force constants and a descent to its ends, 6 runs (109 atoms): 1,739 to 8,591 s each on 32 vCPUs (AMD EPYC, Intel Xeon).", "a r²SCAN search for a saddle in VASP, from an elastic band, with the guest's force constants and a descent to its ends (109 atoms): 42,137 s on 32 vCPUs (AMD EPYC).", "PBEsol single points in VASP, with and without spin, 2 runs (109 atoms): 2,264 to 2,823 s each on 16 vCPUs (AMD EPYC)."]}